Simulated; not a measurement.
{"formula": "Cu2CdGeTe3Se", "space_group": "Cm", "property": "band gap under pressure", "method": {"name": "r²SCAN+rVV10, from cells of slightly less and more volume with the shape and atoms relaxed, at 0 K", "program": "dft", "known_error": "In our tests of r²SCAN on nine mostly stiff crystals without moments, the gap's dE/d ln V was on average 1.0 eV from the measured one and its dE/dP 7 meV per GPa, though a soft crystal's error per GPa can be many times that."}, "notes": ["The remaining notes are on the crystal's structure and ground state.", "r²SCAN+rVV10 puts Cu's and Ag's filled d levels too high, so such a compound's gap is typically 0.6 to 1.1 eV too narrow, and can close.", "With spin–orbit coupling a gap in r²SCAN+rVV10 is usually too narrow, so it needn't be nearer the real one than the gap without."], "caution": "Some of these results are doubtful; see the notes after them.", "values": {"gap_slope_with_pressure_meV_per_GPa": 17.8, "gap_slope_with_log_volume_eV": -1.02, "least_direct_gap_slope_with_log_volume_eV": -2.61, "hydrostatic_bulk_modulus_GPa": 57.0}, "structure": {"cell": {"a": 8.552, "b": 8.569, "c": 7.204, "beta": 125.82}, "sites": [["Cu", "4b", 0, 0.2371, 0], ["Cd", "2a", 0.4844, 0, 0.4763], ["Ge", "2a", 0.0068, 0, 0.4819], ["Te", "2a", 0.628, 0, 0.2081], ["Te", "4b", 0.1345, 0.2369, 0.7635], ["Se", "2a", 0.0988, 0, 0.2198]], "relaxed_in": "r²SCAN+rVV10", "starting_structure": "a calculated one from the Open Quantum Materials Database"}, "ground_state": {"method": "r²SCAN+rVV10", "program": "dft", "energy_above_hull_meV_per_atom": 25, "band_gap_eV": 0.11, "band_gap_with_spin_orbit_eV": 0.0, "magnetic_order": "none"}, "notes_on_the_results": {"notes": ["With 1% less and more volume (steps of 0.01 in ln V), and the shape and atoms relaxed, the pressure changes by +0.58 and −0.56 GPa, which is a bulk modulus of 57.0 GPa. Each 1% of volume changes a by 0.32%, b by 0.32% and c by 0.35%, and the angles too.", "The r²SCAN+rVV10 gap changes by +10 meV when squeezed and by −10 meV when stretched, so dE/d ln V is −1.02 eV and dE/dP is 17.8 meV per GPa.", "The least direct gap changes by +27 meV when squeezed and by −25 meV when stretched, so its dE/d ln V is −2.61 eV and its dE/dP is 45.8 meV per GPa.", "Spin–orbit coupling closes the gap in r²SCAN+rVV10, so these values, which leave it out, may be far off."]}, "run_times": {"this_property": ["r²SCAN+rVV10 relaxation in a fixed cell, 7 runs (8 atoms, 180 k-points): from 10 s (1 step) to 24 s (5 steps) on 16 vCPUs (AMD EPYC), summing to 2.2 min.", "r²SCAN+rVV10 single point with band energies, 3 runs (8 atoms, 5×5×5 k-mesh): from 16 s (bands at 172 k-points) to 20 s (bands at 185 k-points) on 16 vCPUs (AMD EPYC), summing to 53 s.", "Together these used 49 vCPU-minutes."]}}